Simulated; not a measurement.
{"formula": "CrMn2As4", "space_group": "C2/m", "property": "relaxed structure and formation energy", "method": {"name": "r²SCAN", "program": "dft", "known_error": "On magnetic metals in our tests, it missed measured formation enthalpies by 0.08 eV per atom and volumes by 2% on average. Its competing phases and elements may have used any of our builds. Put on one zero, their energies agreed within 0.13 meV per atom in nine of ten, but about one magnetic run in fifty ended in another state."}, "notes": ["A learned potential took the relaxation's first steps, and DFT finished it. No distortion of lower symmetry was looked for, except any that an order of spins or orbitals brings, so the crystal may be unstable against one.", "The hull is built from a list of measured and predicted phases of these elements, in the same method. Most of those were relaxed by a learned potential and then loosely by DFT, which in a few left the potential's cell as it was.", "In our tests the cohesive energies of 22 transition metals missed by 0.4 eV per atom on average, and a compound carries its elements' errors in proportion.", "The states at the Fermi level are averaged over about 0.1 eV.", "A label such as As1 counts that element's sites, in the structure's order.", "Our list of phases has no other structure of this formula, so none was compared.", "r²SCAN puts the magnetic metals Cr, Fe and Co too low in energy beside many of their compounds, so one that has been made can seem unstable, most of all where that element is among its competing phases. In our tests, the formation energies of CoSb, Co₂P, Zr₂Co, HfCo₂, FeGe, FeSi and Cr₃Si lay about 0.1 to 0.2 eV per atom above measured ones, but those of Pt's alloys with Cr or Fe (CrPt₃, FePt, FePt₃ and Fe₃Pt) lay about as far below.", "r²SCAN can give a metal moments that are too large, or that the real one lacks, and can choose the wrong order."], "values": {"formation_energy_eV_per_atom": -0.296, "energy_above_hull_meV_per_atom": 81, "cohesive_energy_eV_per_atom": 3.36, "band_gap_eV": 0.0, "states_at_fermi_level_per_eV_per_atom": 0.31, "unenhanced_sommerfeld_coefficient_mJ_per_K2_per_mol_of_atoms": 0.73, "density_g_per_cm3": 6.04, "volume_Å3_per_atom": 18.12, "magnetic_order": "ferromagnetic", "kind_of_order_is_decided_in_this_method": true, "net_moment_μB_per_formula_unit": 8.46, "dimensions_of_bonding": 3, "is_polar": false, "nearest_neighbours_Å": {"Mn–As": 2.45, "Cr–As": 2.5}, "neighbours": {"Cr": "6 As (2 at 2.50 and 4 at 2.51 Å) and 2 Mn at 2.92 Å [CrAs₆ octahedron]", "Mn": "6 As at 2.45 to 2.58 Å and 1 Cr at 2.92 Å [MnAs₆ octahedron, angles 85 to 95°]", "As1": "3 Mn (2 at 2.45 and 1 at 2.53 Å) and 1 Cr at 2.50 Å", "As2": "3 Mn (1 at 2.51 and 2 at 2.58 Å) and 2 Cr at 2.51 Å"}, "shortest_distances_of_other_pairs_Å": {"Mn–Mn": 3.52, "Cr–Cr": 3.59}, "lowest_mixture_of_other_formulas": [{"formula": "CrMnAs2", "space_group": "Pnnm", "share_of_atoms": 0.571, "formation_energy_eV_per_atom": -0.437, "structure_is_from": "OQMD"}, {"formula": "MnAs", "space_group": "P6_3/mmc", "share_of_atoms": 0.286, "formation_energy_eV_per_atom": -0.446, "structure_is_from": "the Materials Project"}, {"formula": "As", "share_of_atoms": 0.143}], "energy_above_that_mixture_meV_per_atom": 81}, "structure": {"cell": {"a": 12.806, "b": 3.588, "c": 6.308, "beta": 118.91}, "sites": [["Cr", "2a", 0, 0, 0], ["Mn", "4i", 0.26, 0, 0.2708], ["As", "4i", 0.1217, 0, 0.4511], ["As", "4i", 0.3723, 0, 0.0367]], "relaxed_in": "r²SCAN", "before_relaxation": {"source": "a calculated one from the Alexandria database", "space_group": "C2/m", "cell": {"a": 12.304, "b": 3.207, "c": 6.172, "beta": 116.7}, "sites": [["Cr", "2a", 0, 0, 0], ["Mn", "4i", 0.2539, 0, 0.3084], ["As", "4i", 0.0977, 0, 0.4471], ["As", "4i", 0.3556, 0, 0.0345]]}}, "notes_on_the_results": {"notes": ["Through its 6 As, Cr shares faces with 2 Mn, edges with 2 Cr, and corners with 12 Mn. Through its 6 As, Mn shares a face with 1 Cr, edges with 6 Mn, and corners with 6 Cr.", "The formation energy is relative to antiferromagnetic bcc Cr, antiferromagnetic δ-Mn (lower in r²SCAN than its usual form) and black As (not its usual form)."]}, "run_times": {"relaxation_and_ground_state": ["The learned potential PET-OMat, first guess at the structure, which DFT may not use (7 atoms): 9 s on 4 vCPUs (AMD EPYC).", "r²SCAN single point, 9 runs (spin-polarised): from 12 s (7 atoms, 80 k-points) to 23 s (7 atoms, 324 k-points, light settings) on 4 vCPUs (AMD EPYC), summing to 2.6 min.", "r²SCAN single point, 20 runs (spin-polarised): from 8 s (14 atoms, 120 k-points, light settings) to 33 s (14 atoms, 336 k-points) on 16 vCPUs (AMD EPYC), summing to 4.5 min.", "r²SCAN relaxation, 7 runs (spin-polarised): from 17 s (7 atoms, 288 k-points, 5 steps) to 43 s (14 atoms, 225 k-points, 9 steps) on 16 vCPUs (AMD EPYC), summing to 3.7 min.", "r²SCAN single point with band energies (7 atoms, 768 k-points, bands at 465 k-points, spin-polarised): 28 s on 16 vCPUs (AMD EPYC).", "Together these used 2.5 vCPU-hours."]}}